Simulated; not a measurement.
{"formula": "Na2YbCdSb2", "space_group": "Pmc2_1", "property": "refractive index and optical absorption", "method": {"name": "r²SCAN+rVV10 by independent particles, moved to HSE06's gap, without excitons, local fields, phonons or spin–orbit coupling", "program": "dft"}, "notes": ["The remaining notes are on the crystal's structure and ground state.", "r²SCAN binds trivalent Yb too weakly, by about 0.6 eV for each Yb atom beyond its usual error, and divalent YbCl₂ by 0.4, in our tests against measurement.", "r²SCAN puts ytterbium's filled 4f states too high, so the real gap may be much wider than r²SCAN's."], "caution": "Some of these results are doubtful; see the notes after them.", "structure": {"cell": {"a": 4.616, "b": 9.124, "c": 7.695}, "sites": [["Na", "2a", 0, 0.1696, 0], ["Na", "2b", 0.5, 0.0773, 0.316], ["Yb", "2a", 0, 0.4441, 0.3753], ["Cd", "2b", 0.5, 0.313, 0.7116], ["Sb", "2a", 0, 0.1573, 0.5961], ["Sb", "2b", 0.5, 0.3811, 0.0911]], "relaxed_in": "r²SCAN+rVV10", "starting_structure": "a calculated one from the Materials Project"}, "values": {"refractive_index_at_589_nm": null, "onset_of_direct_absorption_at_1_per_μm_eV": null}, "ground_state": {"method": "r²SCAN+rVV10", "program": "dft", "energy_above_hull_meV_per_atom": 0, "magnetic_order": "none"}, "notes_on_the_results": {"notes": ["The unshifted direct gap is under 0.15 eV. The dipoles grow as one over that gap, and a shift doesn't shrink them, so the absorption near the edge can be far too high. So none of the figures in these notes is given as a value.", "Optical spectrum by independent particles, in the DFT code with r²SCAN+rVV10, without excitons, local fields, phonons or spin–orbit coupling. Every transition is moved up by 0.75 eV, which makes the least direct gap 0.84 eV, as in HSE06. The band gap in HSE06 is 0.82 eV, and without phonons nothing is absorbed between the two.", "The transition across r²SCAN+rVV10's least direct gap, at Γ, is forbidden or nearly so: its Kane energy 2|p|²/m is under 0.01 eV. The first one at that point whose mean Kane energy is 1 eV or more lies 1.01 eV higher.", "Averaged over polarisations, absorption reaches 1 per μm (10⁴ cm⁻¹) at 0.91 eV, which is 0.09 eV above the band gap of 0.82 eV, and 10 per μm at 1.36 eV. At 589 nm (2.10 eV) it is 11 per μm.", "Some polarisation reaches 1 per μm at 0.89 eV, and at 0.98 eV all of them do, a spread of 0.09 eV. By axis, it is first reached at 0.93 eV along a, 0.98 eV along b and 0.89 eV along c.", "Up to 8 eV, the mean ε₂ has peaks of 5.8 at 1.6 eV and 18 at 3.9 eV.", "With the ions held, the mean permittivity is 11.58 in the static limit, for a long-wave index of 3.40 and a birefringence of 0.199. At 589 nm the mean refractive index is 3.18 (3.20 along a, 3.14 along b and 3.21 along c), with a birefringence of 0.076. That photon's energy lies above the direct gap, so the index there is the real part of a complex one, and can change fast with the wavelength. The mean index rises by 0.4790 from 656 to 486 nm, for an Abbe number of 4.6, which doesn't count, since the crystal absorbs at or near those wavelengths.", "Sunlight (AM1.5G) offers 53.2 mA/cm² above the band gap of 0.82 eV, of which a film 500 nm thick on a mirror, with no reflection at its front, absorbs 51.7. With only the radiative loss of a perfect absorber with that gap, the film's efficiency would be 25.5%.", "The shift exceeds the gap that it corrects, so the strength of the absorption near the edge is uncertain. If p, d or f levels of Sb form a band edge, spin–orbit coupling mixes them, which can brighten a weak or forbidden transition, though not one that parity forbids, and can shrink the spread between polarisations. r²SCAN+rVV10 misplaces the f levels of Yb, so the transitions from or to them are unreliable."], "on_the_method": {"known_error": "Our tests don't cover a spectrum that fails its checks."}}, "run_times": {"this_property": ["HSE06 single point with band energies, 3 runs (12 atoms, 54 k-points): from 3.9 min (bands at 1 k-point) to 6.2 min (bands at 7 k-points) on 16 vCPUs (AMD EPYC), summing to 16 min.", "r²SCAN+rVV10 single point with independent-particle optics, 2 runs (12 atoms, 200 k-points): 52 s (1 k-point for the optics, 26 empty bands) and 8.9 min (69 empty bands) on 16 vCPUs (AMD EPYC).", "Together these used 6.8 vCPU-hours."]}}